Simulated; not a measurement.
{"material": "amorphous Hf₄₈La₂₉Al₂₃ oxide", "family": "amorphous high-κ oxides", "design": {"base": "Hf", "second": "La", "second_percent": 29, "third": "Al", "third_percent": 23, "fourth": null, "fourth_percent": 0, "nitrogen": 0}, "nominal_atomic_percent": {"Al": 8.39, "Hf": 17.52, "La": 10.58, "O": 63.5}, "method": "The learned potential PET-MAD-S 1.6 cooled 6 melts of about 99 atoms (starting temperature 4000 to 4500 K) at 88 to 99 K/ps, with its pressure corrected to DFT's, to 45% of their starting temperature, and then to 300 K in a few ps. r²SCAN+rVV10 then relaxed each glass's atoms and volume at 0 K. Springs kept the hot anions from pairing. So fast a quench leaves more disorder than a real glass has, and the composition may really crystallise or unmix. VASP then calculated the cells in r²SCAN+rVV10 at one k-point, without spin. A learned potential proposes how the ions follow a strain or a field, and directions in which it slides are pinned. That can leave one cell's modulus a fifth too high. The moduli are Voigt's averages, an upper bound. Neighbours are counted within 1.32 times the cation's usual distance to its three nearest anions, and their means are over the cations. The mean bond length averages each kind of bond's median. The formation energy is from the elements' crystals and molecules, with no correction. The electrons' responses are plain r²SCAN's. The spectrum is of independent electrons on a finer mesh, with the empty bands raised by HSE06's shift. Tauc's line is fitted where α is 30,000 to 200,000 per cm, and no gap is given where it ends well below the cells' lowest transitions. The index is at 633 nm, from ε∞ in a finite field, with that spectrum's dispersion.", "check_against_measurements": {"summary": "Against measurements on dense films and bulk glasses of oxides and oxynitrides, this method's mean error, and its root-mean-square error in a change, were: density 1% low and 5% (45 cases); Young's modulus 18% low and 21% (29 cases); index 1% high and 3% (34 cases); dielectric constant κ 3% low and 37% (76 cases); Tauc gap 13% low and 23% (31 cases, and 1 with no value). Over amorphous materials of all sorts, they were 1% high and 2% for 50 bond lengths, and 1% high and 13% for 53 coordination numbers. No formation energy or thermal conductivity was compared.", "properties": {"density": {"bar": "met", "least_change_taken_as_resolved": "12%"}, "Young's modulus": {"bar": "missed, with an error in a change of 21% (23% among films), against a bar of 11% and 64% for predicting no change", "least_change_taken_as_resolved": "26%"}, "refractive index": {"bar": "missed, with an error in a change of 4.1% among films, against a bar of 3.5% and 19% for predicting no change", "least_change_taken_as_resolved": "7%"}, "dielectric constant κ": {"bar": "missed, with an error in a change of 37% (45% among films), against a bar of 15% and 90% for predicting no change", "least_change_taken_as_resolved": "57%"}, "Tauc gap": {"bar": "missed, with an error in a change of 23%, against a bar of 9% and 39% for predicting no change", "least_change_taken_as_resolved": "26%"}, "mean bond length": {"bar": "missed, with an error in a change of 2.7% among films, against a bar of 2% and 22% for predicting no change", "least_change_taken_as_resolved": "4%"}, "mean coordination number": {"bar": "missed, with an error in a change of 13% (15% among films), against a bar of 10% and 69% for predicting no change", "least_change_taken_as_resolved": "17%"}}}, "density_g_per_cm3": {"mean": 7.232, "standard_error": 0.084, "cells": 6}, "youngs_modulus_gpa": {"mean": 119.778, "standard_error": 5.085, "cells": 6}, "refractive_index": {"mean": 2.003, "standard_error": 0.008, "cells": 4}, "static_dielectric_constant": {"mean": 18.42, "standard_error": 0.139, "cells": 4}, "tauc_gap_ev": {"mean": 5.534, "standard_error": 0.039, "cells": 4}, "mean_coordination": {"mean": 6.106, "standard_error": 0.07, "cells": 6}, "mean_bond_length_angstrom": {"mean": 2.188, "standard_error": 0.007, "cells": 6}, "formation_energy_ev_per_atom": {"mean": -3.647, "standard_error": 0.007, "cells": 6}, "neighbours": {"Al": {"O": {"number": 4.36, "median_distance_angstrom": 1.781}}, "Hf": {"O": {"number": 6.173, "median_distance_angstrom": 2.099}}, "La": {"O": {"number": 7.403, "median_distance_angstrom": 2.506}}, "O": {"Al": {"number": 0.58, "median_distance_angstrom": 1.781}, "Hf": {"number": 1.707, "median_distance_angstrom": 2.099}, "La": {"number": 1.221, "median_distance_angstrom": 2.506}}}, "spectrum": {"note": "Near and below the gap it includes the defect states that so fast a quench leaves.", "photon_energy_ev": [4.5, 5.0, 5.5, 6.0, 6.5, 7.0, 7.5, 8.0, 8.5], "epsilon_2": [0.0, 0.003, 0.046, 0.28, 1.063, 2.364, 3.567, 4.249, 4.606]}, "notes_on_the_results": {"remarks": ["HSE06's highest filled and lowest empty levels at Γ, which may be a defect's, lie 5.15, 5.09, 5.16, 4.83 eV apart in the cells. It puts the six levels on each side of the gap 1.15 eV further apart, on average, than r²SCAN does.", "Tauc's line is fitted to the cells' mean r²SCAN spectrum of independent electrons, raised by that much, where α is 30,000 to 200,000 cm⁻¹. α first reaches 10,000 cm⁻¹ at 5.65 eV and 100,000 cm⁻¹ at 6.40 eV.", "The cells' own indices are 2.004, 1.985, 2.023, 2.001, and those cells' mean density is 7.332 g/cm³."]}, "run_times": ["melt and quench on the learned potential PET-MAD-S 1.6 (with VASP's single points, to correct its pressure), 6 runs (96 to 104 atoms): 4,519 to 7,268 s each on 4 vCPUs (AMD EPYC, Intel Xeon).", "r²SCAN+rVV10 relaxation in VASP, 6 runs (96 to 104 atoms): 409 to 1,961 s each on 16 vCPUs (AMD EPYC, Intel Xeon).", "r²SCAN response to a field in VASP, 4 runs (96 to 104 atoms): 1,260 to 3,441 s each on 16 vCPUs (AMD EPYC).", "r²SCAN+rVV10 force constants in VASP, 4 runs (96 to 104 atoms): 1,060 to 1,599 s each on 16 vCPUs (AMD EPYC).", "r²SCAN+rVV10 elastic constants in VASP, 6 runs (96 to 104 atoms): 1,046 to 2,458 s each on 16 vCPUs (AMD EPYC, Intel Xeon).", "HSE06 levels in VASP, 4 runs (96 to 104 atoms): 301 to 521 s each on 16 vCPUs (AMD EPYC, Intel Xeon).", "r²SCAN optical spectrum in VASP, 4 runs (96 to 104 atoms): 544 to 1,305 s each on 16 vCPUs (AMD EPYC, Intel Xeon)."]}